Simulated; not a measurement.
{"formula": "VRuRh", "space_group": "P3m1", "property": "orbital make-up of the electronic states", "method": {"name": "r²SCAN, with Löwdin's projections of the states", "program": "our DFT code", "known_error": "In our tests on 61 crystals, our DFT code and VASP agreed within 0.05 eV on a centre and 1 point on a share nine times in ten, but another choice of orbitals often changes a share by 10 to 60% of itself, and typically moves a centre by 0.1 eV, or by 0.3 for an early metal's d and 0.7 for a metal's p."}, "notes": ["Our DFT code projects the states on free atoms' orbitals, made orthogonal by Löwdin's method, and our own script averages over energy, so counts and shares are approximate.", "A shell's centre is the mean energy of the middle 80% of its filled states, over all its element's atoms, and its marks are the means around their 10% and 90% points. Its count includes its share of the bonds, so a formally empty shell has one too.", "Energies are from the Fermi level, and states are counted down to −12 eV, or −17 for V 3d. A shell may have gaps between its marks, so its centre is a mean and needn't be a level. Weight in a distant band can pull a mark far out, and the centre too.", "Densities of states are of both spins, and are converged to about 5%, except beside narrow peaks and in dips. Those at the Fermi level are averaged over about 0.1 eV, so beside a steep edge they take in its tail.", "The rest of the states lies in shells that aren't named, such as most elements' outer s, or in no orbital, as between the atoms. Most metals' empty p shells aren't projected on, so their neighbours' counts and shares take in part of that weight."], "caution": "The crystal's structure or ground state is in some doubt; see the notes after the results.", "values": {"filled_shells": {"V 3d": {"electrons_per_atom": 3.8, "centre_eV": -2.42, "lower_mark_eV": -5.0, "upper_mark_eV": -0.5}, "Ru 4d": {"electrons_per_atom": 7.3, "centre_eV": -2.97, "lower_mark_eV": -5.2, "upper_mark_eV": -0.9}, "Rh 4d": {"electrons_per_atom": 8.2, "centre_eV": -3.34, "lower_mark_eV": -5.3, "upper_mark_eV": -1.2}}, "states_at_the_fermi_level_per_eV_per_atom": 0.58, "mean_states_per_eV_per_atom_in_ranges_from_the_fermi_level": {"−1.5 to 0 eV": 1.03, "−0.3 to 0 eV": 0.43, "0 to 0.3 eV": 0.64, "0 to 1.5 eV": 1.15}, "shares_at_the_fermi_level_percent": {"V 3d": 43, "Rh 4d": 24, "Ru 4d": 17, "the rest": 17}, "states_at_the_fermi_level_per_eV_per_atom_of_its_element": {"V 3d": 0.74, "Ru 4d": 0.29, "Rh 4d": 0.42}}, "structure": {"cell": {"a": 4.205, "c": 5.276}, "sites": [["V", "1a", 0, 0, 0], ["V", "1b", "1/3", "2/3", 0.4672], ["Ru", "1a", 0, 0, 0.4877], ["Ru", "1c", "2/3", "1/3", 0.2285], ["Rh", "1b", "1/3", "2/3", 0.9681], ["Rh", "1c", "2/3", "1/3", 0.7299]], "relaxed_in": "r²SCAN", "starting_structure": "a calculated one from the Alexandria database"}, "ground_state": {"method": "r²SCAN", "program": "our DFT code", "energy_above_hull_meV_per_atom": 45, "magnetic_order": "ferromagnetic", "kind_of_order_is_decided_in_this_method": false}, "notes_on_the_results": {"notes": ["Within 1.5 eV of the Fermi level the density of states, per eV and atom and averaged over about 0.1 eV, is highest (1.97) at the upper end of that range. Within 1.5 eV of the Fermi level it is lowest (0.39) at −0.15 eV.", "The remaining notes are on the crystal's structure and ground state.", "The magnetic order is undecided, since the lowest states are too close to rank with confidence. DFT often gives a metal weak moments that the real one lacks, so this one's may not be real."]}, "run_times": {"this_property": ["Our DFT code, r²SCAN single point with density of states (6 atoms, 700 k-points, 4,212-point k-mesh for the density of states, spin-polarised): 50 s on 16 vCPUs (AMD EPYC)."]}}